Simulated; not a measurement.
{"material": "GaN with Mg on 25% of the cation sites and W on 8.33% of the cation sites, stress-free", "wanted": "its permittivity, stiffness and piezoelectric constants", "series": ["GaN with 3n Mg on cation sites and n W on cation sites, in a cell of 48 formula units, stress-free: the number n changes"], "method": "Plane-wave PAW DFT in our DFT code, at 0 K, in a neutral periodic cell of 48 formula units, Ga32Mg12W4N48, with a smooth cutoff centred at 570 eV (510 in HSE06). Structures were searched with the learned potential PET-MAD, and relaxed on the forces of r²SCAN+rVV10. The cations are in one fixed quasi-random arrangement. The cell's a and c are relaxed, and it keeps its hexagonal shape. Values in r²SCAN, PBEsol, LDA and HSE06 are each relaxed again in that functional, on its own lattice. Gaps are between the last filled and the first empty level on four k-points that include Γ, after a search for lower electronic states. Optical permittivities and Born charges are by perturbation theory, on k-points that our DFT code refines. The ions' harmonic response, the stiffness and the Berry phases are by finite differences on a shifted 2×2×2 k-mesh, and in HSE06 on those four points.", "definitions": "Permittivities are relative and at fixed strain, stiffnesses are at fixed field, and piezoelectric constants are the proper ones. All are those of one domain, with no part from moving walls, hopping defects or a change of phase. Axis 3 is c, from a cation to the anion that it bonds along c, and the tensors are averaged about it. d33f = e33/C33 and e31f = e31 − e33·C13/C33 are a clamped film's, kt² = e33²/(e33² + ε₀·ε33·C33), and the sound speed is the longitudinal one at open circuit. The effective polar frequency is that at which one vibration with all the Born charges' strength would give the ions' part of the permittivity. The shifts are means along axis 3, for a field or a strain along it, and linearity is tested only there. Coordinations are Hoppe's effective ones.", "known_errors": ["Mean errors of r²SCAN+rVV10 against measurements at room temperature, with marks that were set beforehand: undoped wurtzites' stiffness, 5% on 15 values (mark 10%); undoped wurtzites' piezoelectric constants, 17% on 6 values (mark 20%); undoped wurtzites' static permittivity, 8% on 5 values (mark 15%); d33 in wurtzite alloys other than AlScN, 57% on 4 values (mark 30%), which misses; their gain in d33, 37% on 6 changes with doping (mark 50%); wurtzites' optical permittivity, 12% on 11 values (mark 10%) and 37% on 5 changes with doping (mark 50%), which misses.", "For GaN alone, the sizes were off by these amounts: static permittivity +0 to +1% (2 values); stiffness −2 to +5% (5 values); optical permittivity +1% (1 value).", "Most alloys' measured values are films' or resonators', and laboratories differ by up to about half, so that error may not all be the method's. Strained films, GaN's piezoelectric constants and hosts other than AlN, GaN and ZnO weren't checked against measurements.", "Against denser k-meshes, in three alloys, the semilocal permittivities, stiffnesses and e33 moved by 0.2% at most, and the shears' e by under 2%.", "In 8 polar cells VASP, along our DFT code's patterns of shifts, differed on average by 12.6% in the ions' part of ε33, 1.2% in e33 and 0.3% in C33.", "In 12 nitride alloys, the standard deviation between two or three quasi-random arrangements was 0 to 8% in e33, 1 to 12% in d33f and 0 to 5% in ε33."], "doubts": ["Some of these results are doubtful; see the notes after them."], "phases": {"wurtzite": {"static_permittivity_33": {"r²SCAN+rVV10": 12.42, "r²SCAN": 12.56, "PBEsol": 13.49, "LDA": 13.03, "HSE06": 12.24}, "static_permittivity_11": {"r²SCAN+rVV10": 11.16, "r²SCAN": 11.31, "PBEsol": 12.09, "LDA": 11.68, "HSE06": 11.02}, "optical_permittivity_33": {"r²SCAN+rVV10": 5.95, "r²SCAN": 5.91, "PBEsol": 6.66, "LDA": 6.58, "HSE06": 5.42}, "optical_permittivity_11": {"r²SCAN+rVV10": 5.76, "r²SCAN": 5.72, "PBEsol": 6.43, "LDA": 6.38, "HSE06": 5.25}, "e33_C_per_m2": {"r²SCAN+rVV10": 1.03, "r²SCAN": 0.93, "PBEsol": 1.01, "LDA": 1.12, "HSE06": 0.91}, "e31_C_per_m2": {"r²SCAN+rVV10": -0.37, "r²SCAN": -0.33, "PBEsol": -0.37, "LDA": -0.4, "HSE06": -0.32}, "e15_C_per_m2": {"r²SCAN+rVV10": -0.26, "r²SCAN": -0.23, "PBEsol": -0.26, "LDA": -0.3, "HSE06": -0.22}, "d33_pm_per_V": {"r²SCAN+rVV10": 5.3, "r²SCAN": 4.7, "PBEsol": 5.6, "LDA": 5.8, "HSE06": 4.6}, "d31_pm_per_V": {"r²SCAN+rVV10": -2.2, "r²SCAN": -2.0, "PBEsol": -2.4, "LDA": -2.5, "HSE06": -1.9}, "d15_pm_per_V": {"r²SCAN+rVV10": -3.5, "r²SCAN": -3.0, "PBEsol": -3.8, "LDA": -4.1, "HSE06": -2.9}, "d33f_pm_per_V": {"r²SCAN+rVV10": 3.76, "r²SCAN": 3.43, "PBEsol": 3.93, "LDA": 4.08, "HSE06": 3.34}, "e31f_C_per_m2": {"r²SCAN+rVV10": -0.72, "r²SCAN": -0.63, "PBEsol": -0.71, "LDA": -0.8, "HSE06": -0.62}, "thickness_coupling_kt2_percent": {"r²SCAN+rVV10": 3.4, "r²SCAN": 2.8, "PBEsol": 3.2, "LDA": 3.8, "HSE06": 2.7}, "C33_GPa": {"r²SCAN+rVV10": 275, "r²SCAN": 272, "PBEsol": 257, "LDA": 274, "HSE06": 272}, "C11_GPa": {"r²SCAN+rVV10": 275, "r²SCAN": 271, "PBEsol": 257, "LDA": 275, "HSE06": 272}, "C12_GPa": {"r²SCAN+rVV10": 114, "r²SCAN": 109, "PBEsol": 108, "LDA": 118, "HSE06": 108}, "C13_GPa": {"r²SCAN+rVV10": 93, "r²SCAN": 89, "PBEsol": 89, "LDA": 97, "HSE06": 89}, "C44_GPa": {"r²SCAN+rVV10": 75, "r²SCAN": 75, "PBEsol": 69, "LDA": 72, "HSE06": 77}, "sound_speed_along_c_km_per_s": {"r²SCAN+rVV10": 7.07, "r²SCAN": 7.03, "PBEsol": 6.84, "LDA": 6.99, "HSE06": 7.03}, "gap_eV": {"r²SCAN+rVV10": 0.82, "r²SCAN": 0.86, "PBEsol": 0.61, "LDA": 0.52, "HSE06": 1.75}, "lattice_constants_A": {"r²SCAN+rVV10": [3.251, 5.213], "r²SCAN": [3.259, 5.227], "PBEsol": [3.257, 5.226], "LDA": [3.226, 5.177], "HSE06": [3.26, 5.222]}, "what_explains_them_in_r²SCAN+rVV10": {"c_over_a": 1.604, "mean_u": 0.3793, "least_and_most_buckling_of_a_column_A": [0.47, 0.73], "volume_per_cation_site_A3": 23.86, "density_g_per_cm3": 5.698, "by_element": {"Ga": {"coordination": 3.8, "bond_A": 1.942, "bader_charge_e": 1.65, "born_charge_11_33_e": [2.71, 2.83], "shift_against_N_pm_per_MV_per_cm": 0.33, "shift_against_N_pm_per_percent_of_strain": 0.79}, "W": {"coordination": 3.9, "bond_A": 1.871, "bader_charge_e": 2.47, "born_charge_11_33_e": [3.31, 4.02], "shift_against_N_pm_per_MV_per_cm": 0.11, "shift_against_N_pm_per_percent_of_strain": 1.22}, "Mg": {"coordination": 3.8, "bond_A": 2.052, "bader_charge_e": 1.7, "born_charge_11_33_e": [1.92, 2.05], "shift_against_N_pm_per_MV_per_cm": 0.31, "shift_against_N_pm_per_percent_of_strain": 1.5}, "N": {"coordination": 3.7, "bond_A": 1.958, "bader_charge_e": -1.73, "born_charge_11_33_e": [-2.56, -2.73]}}, "largest_shear_stress_that_the_held_shape_leaves_GPa": 0.3, "effective_polar_frequency_11_33_per_cm": [486, 471], "ions'_part_of_the_permittivity_33": {"linear": 6.46, "between fields of ±1 MV/cm": 6.46}, "with_the_ions_clamped": {"e33_C_per_m2": -0.77, "C33_GPa": 400}, "ions'_part_of_e33_C_per_m2": {"linear": 1.8, "between strains of ±0.5%": 1.8}}}}, "changes": {"from": "GaN, stress-free", "the wurtzite phase's static permittivity along c": {"r²SCAN+rVV10": 1.88, "r²SCAN": 1.93, "PBEsol": 2.3, "LDA": 2.33, "HSE06": 1.96, "methods_agree_on_the_sign": "yes"}, "the wurtzite phase's e33, in C/m²": {"r²SCAN+rVV10": 0.24, "r²SCAN": 0.2, "PBEsol": 0.26, "LDA": 0.31, "HSE06": 0.14, "methods_agree_on_the_sign": "yes"}, "the wurtzite phase's d33 with its plane clamped, in pm/V": {"r²SCAN+rVV10": 1.8, "r²SCAN": 1.61, "PBEsol": 1.97, "LDA": 2.1, "HSE06": 1.42, "methods_agree_on_the_sign": "yes"}, "the wurtzite phase's thickness coupling kt², in %": {"r²SCAN+rVV10": 1.8, "r²SCAN": 1.4, "PBEsol": 1.7, "LDA": 2.1, "HSE06": 1.1, "methods_agree_on_the_sign": "yes"}, "the wurtzite phase's C33, in GPa": {"r²SCAN+rVV10": -129, "r²SCAN": -127, "PBEsol": -125, "LDA": -135, "HSE06": -129, "methods_agree_on_the_sign": "yes"}}, "r²SCAN+rVV10_structure_of_the_wurtzite_phase": {"cell_A": [[9.753, 0.0, 0.0], [0.0, 11.262, 0.0], [0.0, 0.0, 10.427]], "fractional_positions": {"Ga": "0.0068 0.0030 0.0045; 0.1591 0.2515 0.9976; 0.9901 0.1610 0.2535; 0.0001 0.9986 0.4985; 0.1632 0.2436 0.4938; 0.9917 0.1620 0.7535; 0.1598 0.4196 0.7576; 0.0019 0.6832 0.2562; 0.1653 0.9158 0.2559; 0.9899 0.5041 0.5013; 0.0028 0.6720 0.7567; 0.1465 0.9069 0.7577; 0.3393 0.1606 0.2573; 0.5084 0.4134 0.2521; 0.5053 0.2501 0.4796; 0.3241 0.5085 0.9973; 0.4995 0.7352 0.0062; 0.4918 0.9108 0.2542; 0.5025 0.7481 0.4986; 0.5104 0.9131 0.7450; 0.8359 0.2536 0.0055; 0.6687 0.1706 0.2513; 0.6689 0.9958 0.4945; 0.8328 0.2530 0.4997; 0.6804 0.1602 0.7472; 0.8383 0.4158 0.7548; 0.6738 0.5069 0.0030; 0.8436 0.9095 0.2539; 0.6698 0.5038 0.4908; 0.8330 0.7467 0.4982; 0.6676 0.6781 0.7535; 0.8345 0.9141 0.7407", "W": "0.1661 0.4122 0.2503; 0.3316 0.1663 0.7464; 0.5021 0.4160 0.7481; 0.6696 0.0004 0.9994", "Mg": "0.9974 0.5025 0.9948; 0.1615 0.7499 0.0009; 0.1669 0.7529 0.4952; 0.3298 0.9914 0.0039; 0.4997 0.2527 0.0049; 0.3339 0.9957 0.4903; 0.3343 0.6762 0.2551; 0.3390 0.5039 0.4926; 0.3313 0.6761 0.7442; 0.8283 0.4186 0.2516; 0.8370 0.7455 0.0018; 0.6653 0.6703 0.2510", "N": "0.9986 0.0034 0.1890; 0.1640 0.2489 0.1894; 0.9959 0.1689 0.4409; 0.1579 0.4110 0.4312; 0.9947 0.0038 0.6888; 0.1666 0.2441 0.6896; 0.9974 0.1700 0.9397; 0.1735 0.4102 0.9396; 0.0187 0.4956 0.1965; 0.1615 0.7567 0.1969; 0.9916 0.6604 0.4397; 0.1570 0.9268 0.4380; 0.0014 0.4960 0.6892; 0.1570 0.7557 0.6903; 0.9976 0.6639 0.9329; 0.1572 0.9252 0.9354; 0.3330 0.0032 0.1984; 0.4992 0.2464 0.1983; 0.3342 0.1759 0.4458; 0.5111 0.4127 0.4405; 0.3409 0.0102 0.7020; 0.5033 0.2465 0.6967; 0.3255 0.1702 0.9215; 0.4970 0.4213 0.9234; 0.3278 0.4834 0.1902; 0.5014 0.7605 0.1827; 0.3429 0.6706 0.4482; 0.5113 0.9151 0.4375; 0.3397 0.4808 0.6955; 0.5091 0.7572 0.6885; 0.3387 0.6631 0.9416; 0.5175 0.9204 0.9359; 0.6701 0.0026 0.1795; 0.8328 0.2440 0.1886; 0.6707 0.1638 0.4400; 0.8317 0.4150 0.4497; 0.6694 0.0021 0.6860; 0.8338 0.2510 0.6905; 0.6708 0.1592 0.9370; 0.8225 0.4097 0.9379; 0.6563 0.4967 0.1821; 0.8384 0.7540 0.1946; 0.6691 0.6655 0.4498; 0.8344 0.9177 0.4406; 0.6605 0.4978 0.6941; 0.8335 0.7511 0.6891; 0.6620 0.6634 0.9354; 0.8280 0.9310 0.9357"}}, "notes_on_the_results": {"doubts": ["In LDA the wurtzite phase's gap is under 0.6 eV, where a functional's error in the gap can weigh heavily on the responses."]}, "run_times": ["one phase's search with PET-MAD, and its r²SCAN+rVV10 relaxations in our DFT code, 2 runs (96 atoms): 162 to 170 s each on 8 vCPUs (AMD EPYC, Intel Xeon).", "r²SCAN+rVV10 relaxations and responses to fields and strains, for 1 phase, in our DFT code (96 atoms): 7,442 s on 16 vCPUs (Intel Xeon).", "the phases relaxed again in r²SCAN, in our DFT code, with steps from PET-MAD (96 atoms): 107 s on 8 vCPUs (Intel Xeon).", "r²SCAN relaxations and responses to fields and strains, for 1 phase, in our DFT code (96 atoms): 2,784 s on 16 vCPUs (Intel Xeon 6975P-C).", "the phases relaxed again in PBEsol, in our DFT code, with steps from PET-MAD (96 atoms): 63 s on 8 vCPUs (Intel Xeon).", "PBEsol relaxations and responses to fields and strains, for 1 phase, in our DFT code (96 atoms): 1,681 s on 16 vCPUs (Intel Xeon).", "the phases relaxed again in LDA, in our DFT code, with steps from PET-MAD (96 atoms): 72 s on 8 vCPUs (Intel Xeon).", "LDA relaxations and responses to fields and strains, for 1 phase, in our DFT code (96 atoms): 2,851 s on 16 vCPUs (Intel Xeon).", "HSE06 relaxations and responses to fields and strains, for 1 phase, in our DFT code (96 atoms): 6,885 s on 16 vCPUs (AMD EPYC)."]}